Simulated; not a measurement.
{"formula": "Ba3B2N4", "space_group": "P2_12_12_1", "property": "band gap", "method": {"name": "HSE06, without phonons or spin–orbit coupling, but for the values that name the coupling", "program": "dft", "known_error": "In our tests on 150 semiconductors to which it gave 1 to 4 eV, HSE06 missed the measured gap by 0.3 eV on average, and was up to about 1 eV too narrow in ionic ones."}, "notes": ["HSE06's band edges were sought on its k-mesh, at points where the ground state's bands lie at or near their edges, and where its own levels pointed to a narrower gap. So a place that symmetry doesn't fix is usually taken from those bands, and is only rough.", "Coordinates of k are in the reciprocal axes of the conventional cell."], "values": {"band_gap_eV": 3.57, "gap_type": "indirect", "valence_top_at": "near k = (0.43, 0.44, 0)", "conduction_bottom_at": "Γ", "least_direct_gap_eV": 3.75, "least_direct_gap_at": "Γ", "band_gap_with_spin_orbit_eV": 3.56}, "structure": {"cell": {"a": 4.261, "b": 11.063, "c": 14.795}, "sites": [["Ba", "4a", 0.0982, 0.1878, 0.386], ["Ba", "4a", 0.1488, 0.4628, 0.8296], ["Ba", "4a", 0.2263, 0.345, 0.093], ["B", "4a", 0.0952, 0.0002, 0.0209], ["B", "4a", 0.234, 0.1421, 0.7614], ["N", "4a", 0.0678, 0.3995, 0.4954], ["N", "4a", 0.0912, 0.2466, 0.7422], ["N", "4a", 0.148, 0.9662, 0.2839], ["N", "4a", 0.2142, 0.1112, 0.0367]], "relaxed_in": "r²SCAN", "starting_structure": "a measured one from the Crystallography Open Database"}, "ground_state": {"method": "r²SCAN", "program": "dft", "energy_above_hull_meV_per_atom": 0, "band_gap_eV": 2.88, "magnetic_order": "none"}, "notes_on_the_results": {"notes": ["The gap with spin–orbit coupling is HSE06's, less the 0.01 eV that the coupling takes from the gap in r²SCAN on this structure."]}, "run_times": {"this_property": ["HSE06 single point with band energies (36 atoms, 12 k-points, bands at 3 k-points): 57 s on 32 vCPUs (AMD EPYC).", "r²SCAN+SOC single point with band energies (36 atoms, 12 k-points, with a search for the band edges over many further k-points): 3.1 min on 16 vCPUs (AMD EPYC).", "Together these used 81 vCPU-minutes.", "Of these, the runs added for a study of the band edges with spin–orbit coupling (methods run: r²SCAN+SOC) used 50 vCPU-minutes.", "A calculation may also rest on runs that weren't added for it."]}}